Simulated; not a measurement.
{"formula": "Ce3Au6Sn5", "space_group": "Pmmn", "property": "Bader charges", "method": {"name": "r²SCAN, with Bader's analysis of the density", "program": "our DFT code", "known_error": "In our tests on over 100 crystals, our DFT code's and VASP's mean charges of an element differed by 0.01 e in the median, and by about 0.3 e at most, in perchlorates, where our DFT code's match a calculation with all the electrons."}, "notes": ["Sites are numbered by element in the order of the structure's list, and are given only where an element's atoms differ by 0.05 e or more.", "A Bader charge is not an oxidation state: in a salt it's usually smaller, and in an alloy it also counts how the atoms share the space.", "Our own script averages the atoms' charges, and gives any maximum of the density on a bond between two like atoms of a non-metal or metalloid to those atoms.", "Electrons between the atoms, as in an electride, count as an atom's unless the density has a maximum there.", "The values leave out spin–orbit coupling.", "The remaining notes are on the crystal's structure and ground state.", "r²SCAN leaves the 4f electron of trivalent Ce at the Fermi level, which can make an insulator a metal. A partly filled 4f shell has several states in r²SCAN, and a calculation can end in one that is up to 0.1 eV per atom above the lowest.", "r²SCAN can give a metal moments that are too large, or that the real one lacks, and can choose the wrong order."], "caution": "The crystal's structure or ground state is in some doubt; see the notes after the results.", "structure": {"origin_choice": 2, "cell": {"a": 4.611, "b": 13.76, "c": 10.293}, "sites": [["Ce", "2a", 0.25, 0.25, 0.2435], ["Ce", "4e", 0.25, 0.5656, 0.2463], ["Au", "2b", 0.25, 0.75, 0.0374], ["Au", "2b", 0.25, 0.75, 0.438], ["Au", "4e", 0.25, 0.1037, 0.9758], ["Au", "4e", 0.25, 0.5892, 0.6188], ["Sn", "2a", 0.25, 0.25, 0.7773], ["Sn", "4e", 0.25, 0.1079, 0.5249], ["Sn", "4e", 0.25, 0.5874, 0.8785]], "relaxed_in": "r²SCAN", "starting_structure": "a calculated one from the Materials Project"}, "values": {"mean_charges_e": {"Ce": 1.56, "Au": -0.91, "Sn": 0.16}, "charges_of_unlike_sites_e": {"Au1": -0.73, "Au2": -0.75, "Au3": -0.93, "Au4": -1.07, "Sn1": 0.17, "Sn2": 0.13, "Sn3": 0.19}, "mean_basin_volumes_Å3": {"Ce": 22.0, "Au": 24.7, "Sn": 22.5}}, "ground_state": {"method": "r²SCAN", "program": "our DFT code", "energy_above_hull_meV_per_atom": 0, "magnetic_order": "ferrimagnetic", "kind_of_order_is_decided_in_this_method": false}, "notes_on_the_results": {"notes": ["The remaining notes are on the crystal's structure and ground state.", "The magnetic order is undecided, since the lowest states are too close to rank with confidence."]}, "run_times": {"this_property": ["Our DFT code, r²SCAN single point with Bader charges, with its SCF unconverged (28 atoms, 144 k-points, spin-polarised): 29 min on 16 vCPUs (Intel Xeon).", "Our DFT code, r²SCAN single point with Bader charges (28 atoms, 144 k-points, spin-polarised): 19 min on 32 vCPUs (AMD EPYC).", "Together these used 18 vCPU-hours."]}}